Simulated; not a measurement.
{"material": "amorphous SiO₂/largely crystalline HfO₂ with an oxide layer of 50% Ge and 50% Lu, at 10.9×10¹⁴ cations/cm²", "family": "thinner and thicker dipole layers between amorphous silica and largely crystalline hafnia", "design": {"dopant": "Ge", "codopant": "Lu", "share": 50, "cations": 12}, "added_cations_1e14_per_cm2": {"Ge": 5.44, "Lu": 5.44}, "method": "Learned potentials made this structure. NEP89 quenched the two films, and PET-MAD relaxed them, and then, with every mass set to 25 u, melted the middle of the stack at 5000 K, held it at 3200 K for 4.5 ps, cooled it to 1400 K in 9 ps and then to 100 K, and relaxed it. r²SCAN at 500 eV (PAW, Γ point, dipole correction) then relaxed it for up to 12 steps, towards 0.12 eV/Å. Atoms tagged 0 stayed where the potentials put them, and those tagged 2 moved as one body. The undoped stacks' and crystalline oxides' values were calculated beforehand in the DFT code, with the same PAW files. A threshold shift is the vacuum step of a blank, which is the same stack with a layer of HfO₂, less this stack's. The blank's layer has as many cations as this one. What HSE06 adds to the blank is taken from a blank with eight. No cell was tested for whether bonds still join the silica to the hafnia.", "check_against_measurements": "At this dose the method failed its check. With La, Al and Y, mean shifts from the blank were 0.37 V off, where predicting no shift gives 0.29, though the three came out in the measured order. From the stack with no layer, which wasn't the check's zero, they were 0.20 V off. The measured values were interpolated or scaled from other doses, and the other elements and quantities are unchecked at this one. No measured shift was compared for Ge. No measured shift was compared for Lu.", "limits": "There is no silicon channel, gate metal or fixed charge, and the layer was put at the interface by hand. The potentials have no explicit long-range electrostatics. PET-MAD's energies favour large dipoles more than r²SCAN's do, so it probably exaggerates differences between layers. The slab's free faces can set its gap. The melt's height is fixed by an assumed volume for each oxide, which the added thickness mostly repeats.", "note": "This is one small glass. Its step scatters from glass to glass by 0.6 to 1.2 V, depending on the layer, so only the mean of many is a prediction. A state's shares are as the DFT code divides it among the atoms, and another division would give other shares.", "zero_of_the_shifts": "The blank only adds HfO₂ to HfO₂, which should shift nothing, yet its vacuum step lies 0.41 ± 0.05 V from that of the stack with no layer, for an unknown cause. So the zero of these shifts is unsure by about that much, and those from the blank were mostly more negative than the measured ones. This layer's mean shift is negative from the blank and positive from the stack with no layer, so the calculation doesn't show which way it moves a threshold.", "threshold_shift_of_all_cells_V": {"mean": -0.181, "standard_error": 0.082, "cells": 127, "mean_from_the_stack_with_no_layer": 0.219}, "r2SCAN": {"vacuum_step_hafnia_less_silica_eV": -3.25, "slab_gap_eV": 3.054, "highest_filled_state_shares": {"Si": 0.03, "O": 0.93, "Hf": 0.0, "Ge": 0.0, "Lu": 0.04}, "lowest_empty_state_shares": {"Si": 0.0, "O": 0.39, "Hf": 0.61, "Ge": 0.0, "Lu": 0.0}, "threshold_shift_V": 1.935, "largest_force_left_eV_per_angstrom": 0.116, "dopants": {"Ge": {"effective_coordination_number": 4.09, "oxygen_bond_angstrom": 1.76, "share_of_its_oxygens_on_Si": 0.45, "share_of_its_oxygens_on_Hf": 0.27}, "Lu": {"effective_coordination_number": 5.27, "oxygen_bond_angstrom": 2.18, "share_of_its_oxygens_on_Si": 0.47, "share_of_its_oxygens_on_Hf": 0.44}}, "Si_O_Si_bridges": 38, "oxygens_on_one_Si": 21, "O_O_bonds": 0}, "structure_from_the_learned_potentials": {"cell_angstrom": [10.5, 10.5, 30.0], "elements": "Si Si Si Si O Si O O O O O O O O Si O Si O O O O Si Si O Si O Si Si O Si O Si O O Si O O Si Si O Si O O O Si O Si O O O O O O O O Si O O O Si O O O O O O Si O O O Si O O O O Hf Hf Hf O O Hf O Hf O Hf O O Hf O O Hf Hf O O Hf Hf O O Hf Hf O O O O Hf O O Hf O Hf O O Hf O O O O O O O Hf O O O O Hf Hf O O O O O Hf Hf O O O O O O O O Hf Hf Ge O Lu Lu O O O O Ge Lu O O Ge O O O Ge O O O Ge O Lu O Lu O Lu O O O O O Ge", "tags": "101101010100101010011001100100000010100100011100110111110010110101011110122222222111122111122121111111221112212121212212111211212211122212122222111111111111111111111111111111111", "positions_angstrom": [[3.302, 0.573, 15.887], [0.029, 0.477, 6.084], [5.593, 1.085, 13.762], [1.775, 2.639, 9.595], [0.359, 4.674, 5.444], [9.477, 2.579, 10.821], [9.82, 3.483, 7.466], [7.348, 9.552, 12.028], [0.684, 6.24, 7.654], [8.584, 1.436, 11.572], [0.181, 1.954, 5.432], [3.672, 9.9, 7.736], [0.388, 8.318, 14.811], [10.15, 7.222, 5.455], [4.526, 3.855, 9.385], [7.643, 7.976, 5.533], [0.097, 5.522, 8.987], [6.54, 6.491, 7.331], [8.519, 3.264, 5.164], [5.342, 2.79, 10.329], [2.412, 9.988, 15.077], [5.299, 6.483, 8.343], [2.772, 0.63, 7.134], [6.392, 2.48, 13.625], [8.537, 10.345, 11.374], [7.267, 3.893, 7.386], [9.726, 9.904, 8.604], [3.917, 7.2, 15.813], [4.418, 3.445, 7.835], [9.18, 8.419, 5.96], [9.658, 9.838, 5.284], [4.358, 3.107, 6.265], [4.987, 6.878, 5.253], [2.139, 1.494, 8.362], [4.099, 6.186, 12.884], [1.559, 10.446, 6.292], [4.43, 1.257, 14.941], [0.732, 6.16, 6.024], [6.57, 6.749, 5.743], [5.196, 7.989, 8.956], [3.713, 6.039, 5.915], [9.44, 8.628, 7.579], [3.912, 6.239, 7.519], [2.988, 3.757, 9.858], [4.295, 9.335, 9.16], [4.894, 0.692, 12.387], [8.556, 4.02, 8.341], [9.779, 0.637, 7.528], [2.278, 1.663, 16.439], [9.985, 9.957, 12.236], [2.232, 6.563, 5.522], [0.443, 1.872, 10.391], [5.293, 5.3, 9.476], [8.629, 10.046, 9.786], [8.494, 3.054, 9.616], [1.43, 8.981, 15.9], [7.074, 5.351, 5.093], [8.817, 5.601, 8.664], [7.099, 5.397, 13.402], [9.993, 3.36, 5.855], [0.723, 4.041, 9.305], [2.805, 1.473, 10.792], [3.708, 4.437, 5.567], [0.623, 9.601, 9.27], [3.584, 1.677, 6.176], [0.726, 5.943, 13.063], [7.146, 3.866, 5.761], [0.506, 6.352, 10.372], [1.245, 8.18, 12.109], [5.246, 0.093, 9.673], [1.402, 6.56, 11.71], [5.812, 2.971, 5.531], [0.666, 6.149, 21.114], [0.7, 6.826, 24.854], [7.703, 6.826, 24.847], [4.202, 0.207, 23.377], [5.952, 2.872, 24.477], [7.702, 0.209, 23.378], [5.952, 4.342, 23.084], [9.454, 6.871, 22.892], [9.451, 2.871, 24.484], [9.601, 4.919, 15.024], [6.128, 10.384, 16.512], [7.672, 2.97, 21.097], [6.23, 7.171, 17.454], [5.953, 6.87, 22.892], [9.453, 4.342, 23.093], [2.591, 7.058, 20.809], [9.724, 8.678, 19.681], [4.304, 5.662, 21.17], [5.984, 1.779, 20.716], [7.703, 5.457, 23.374], [7.698, 4.019, 24.904], [7.527, 8.281, 20.808], [0.702, 5.459, 23.38], [4.205, 4.523, 19.296], [4.23, 0.563, 21.238], [2.366, 4.308, 15.693], [2.417, 1.896, 20.792], [5.851, 7.109, 20.774], [6.046, 5.753, 19.078], [2.662, 5.825, 19.252], [2.449, 1.622, 22.895], [2.451, 9.595, 23.093], [9.54, 1.948, 20.787], [0.672, 0.483, 21.178], [8.871, 7.499, 13.149], [0.7, 0.209, 23.38], [5.954, 1.619, 22.894], [7.795, 4.398, 19.652], [2.448, 6.873, 22.896], [2.383, 0.701, 19.203], [4.202, 5.458, 23.376], [2.28, 3.456, 18.621], [4.204, 6.824, 24.85], [7.934, 6.696, 16.554], [9.451, 9.594, 23.088], [4.203, 4.017, 24.903], [4.226, 8.25, 21.115], [5.953, 9.591, 23.088], [7.844, 9.808, 19.482], [4.166, 3.021, 20.603], [7.615, 5.743, 21.272], [0.701, 1.577, 24.855], [6.225, 3.182, 19.006], [9.264, 7.102, 20.808], [2.452, 2.871, 24.48], [0.764, 9.613, 17.182], [7.7, 9.268, 24.905], [0.699, 9.269, 24.905], [7.352, 9.189, 17.455], [9.137, 5.928, 19.257], [0.691, 10.014, 19.174], [2.451, 8.121, 24.481], [4.203, 9.266, 24.904], [0.702, 4.019, 24.907], [7.714, 0.467, 21.206], [7.702, 1.576, 24.854], [5.267, 8.179, 15.736], [4.201, 1.575, 24.849], [2.452, 4.344, 23.091], [9.451, 1.622, 22.898], [5.952, 8.12, 24.477], [9.451, 8.12, 24.478], [10.301, 8.457, 13.114], [9.708, 3.763, 11.837], [9.12, 5.266, 13.013], [6.794, 8.222, 13.445], [4.529, 4.63, 13.137], [6.429, 10.323, 14.466], [4.172, 10.36, 17.085], [2.956, 6.173, 11.73], [8.992, 5.322, 16.63], [0.624, 4.757, 19.298], [3.403, 6.612, 14.374], [9.478, 3.362, 19.351], [6.024, 4.175, 13.934], [9.387, 0.645, 19.172], [7.897, 4.173, 17.462], [4.471, 6.231, 16.97], [6.302, 3.282, 17.098], [6.048, 4.312, 15.674], [2.061, 8.612, 19.695], [0.151, 5.507, 17.221], [4.566, 1.274, 10.753], [5.194, 7.295, 12.626], [4.055, 9.765, 19.516], [0.848, 3.098, 20.946], [1.133, 5.83, 15.236], [6.79, 1.68, 16.668], [1.566, 10.168, 10.905], [3.207, 9.11, 10.3], [4.463, 3.379, 17.458], [6.052, 0.393, 19.213], [2.408, 7.703, 16.314], [5.57, 8.236, 18.994], [2.76, 3.248, 16.946]]}, "structure_after_r2SCAN": {"cell_angstrom": [10.5, 10.5, 30.0], "elements": "Si Si Si Si O Si O O O O O O O O Si O Si O O O O Si Si O Si O Si Si O Si O Si O O Si O O Si Si O Si O O O Si O Si O O O O O O O O Si O O O Si O O O O O O Si O O O Si O O O O Hf Hf Hf O O Hf O Hf O Hf O O Hf O O Hf Hf O O Hf Hf O O Hf Hf O O O O Hf O O Hf O Hf O O Hf O O O O O O O Hf O O O O Hf Hf O O O O O Hf Hf O O O O O O O O Hf Hf Ge O Lu Lu O O O O Ge Lu O O Ge O O O Ge O O O Ge O Lu O Lu O Lu O O O O O Ge", "tags": "101101010100101010011001100100000010100100011100110111110010110101011110122222222111122111122121111111221112212121212212111211212211122212122222111111111111111111111111111111111", "positions_angstrom": [[3.02, 0.88, 15.703], [0.029, 0.477, 6.084], [5.414, 1.174, 13.669], [1.777, 2.67, 9.581], [0.359, 4.674, 5.444], [9.5, 2.614, 10.818], [9.82, 3.483, 7.466], [7.272, 9.734, 12.1], [0.684, 6.24, 7.654], [8.501, 1.542, 11.528], [0.181, 1.954, 5.432], [3.672, 9.9, 7.736], [0.174, 8.526, 14.694], [10.15, 7.222, 5.455], [4.516, 3.88, 9.375], [7.643, 7.976, 5.533], [0.066, 5.539, 8.96], [6.54, 6.491, 7.331], [8.519, 3.264, 5.164], [5.304, 2.818, 10.35], [2.166, 10.25, 14.922], [5.299, 6.483, 8.343], [2.772, 0.63, 7.134], [6.202, 2.545, 13.446], [8.44, 10.462, 11.333], [7.267, 3.893, 7.386], [9.726, 9.904, 8.604], [3.622, 7.4, 15.735], [4.418, 3.445, 7.835], [9.18, 8.419, 5.96], [9.658, 9.838, 5.284], [4.358, 3.107, 6.265], [4.987, 6.878, 5.253], [2.139, 1.494, 8.362], [3.966, 6.368, 12.842], [1.559, 10.446, 6.292], [4.23, 1.489, 14.817], [0.732, 6.16, 6.024], [6.57, 6.749, 5.743], [5.168, 7.986, 8.977], [3.713, 6.039, 5.915], [9.44, 8.628, 7.579], [3.912, 6.239, 7.519], [2.966, 3.825, 9.813], [4.297, 9.355, 9.158], [4.737, 0.642, 12.341], [8.556, 4.02, 8.341], [9.779, 0.637, 7.528], [1.999, 2.014, 16.188], [9.903, 10.128, 12.184], [2.232, 6.563, 5.522], [0.417, 1.869, 10.327], [5.313, 5.306, 9.477], [8.595, 10.072, 9.771], [8.487, 3.138, 9.661], [1.191, 9.248, 15.763], [7.074, 5.351, 5.093], [8.817, 5.601, 8.664], [7.01, 5.234, 12.887], [9.993, 3.36, 5.855], [0.696, 4.079, 9.334], [2.779, 1.579, 10.773], [3.708, 4.437, 5.567], [0.6, 9.568, 9.29], [3.584, 1.677, 6.176], [0.629, 6.062, 12.902], [7.146, 3.866, 5.761], [0.387, 6.441, 10.323], [1.137, 8.321, 12.048], [5.259, 0.124, 9.64], [1.334, 6.724, 11.602], [5.812, 2.971, 5.531], [0.333, 6.813, 20.835], [0.379, 7.551, 24.577], [7.383, 7.551, 24.57], [3.882, 0.932, 23.099], [5.632, 3.597, 24.2], [7.382, 0.934, 23.101], [5.632, 5.067, 22.807], [9.134, 7.596, 22.614], [9.131, 3.596, 24.206], [9.275, 5.251, 14.708], [5.838, 10.881, 16.53], [7.373, 3.649, 20.855], [5.996, 7.605, 17.248], [5.633, 7.595, 22.614], [9.133, 5.068, 22.816], [2.26, 7.699, 20.536], [9.46, 9.387, 19.544], [3.933, 6.335, 20.872], [5.682, 2.438, 20.403], [7.382, 6.182, 23.097], [7.378, 4.744, 24.627], [7.171, 8.926, 20.462], [0.382, 6.184, 23.102], [3.857, 5.241, 18.918], [3.926, 1.272, 20.957], [2.034, 4.695, 15.66], [2.132, 2.629, 20.467], [5.5, 7.762, 20.503], [5.75, 6.31, 18.935], [2.281, 6.462, 18.958], [2.129, 2.348, 22.617], [2.131, 10.32, 22.816], [9.259, 2.642, 20.498], [0.374, 1.189, 20.908], [8.749, 7.617, 12.987], [0.38, 0.934, 23.102], [5.634, 2.344, 22.617], [7.48, 5.052, 19.397], [2.128, 7.599, 22.619], [2.086, 1.356, 18.933], [3.882, 6.183, 23.098], [1.96, 4.001, 18.434], [3.884, 7.549, 24.572], [7.515, 7.335, 15.827], [9.131, 10.319, 22.811], [3.883, 4.742, 24.625], [3.903, 8.911, 20.904], [5.633, 10.317, 22.81], [7.636, 10.474, 19.248], [3.916, 3.712, 20.264], [7.31, 6.421, 21.024], [0.381, 2.302, 24.577], [6.072, 3.691, 18.712], [8.934, 7.764, 20.542], [2.132, 3.596, 24.202], [0.503, 9.981, 16.987], [7.38, 9.993, 24.627], [0.379, 9.994, 24.628], [7.094, 9.601, 17.381], [8.782, 6.629, 18.979], [0.42, 10.673, 18.895], [2.131, 8.847, 24.204], [3.882, 9.991, 24.626], [0.382, 4.744, 24.63], [7.418, 1.147, 20.928], [7.382, 2.302, 24.576], [4.904, 8.438, 15.689], [3.881, 2.3, 24.571], [2.132, 5.069, 22.813], [9.131, 2.348, 22.62], [5.632, 8.845, 24.2], [9.131, 8.846, 24.2], [10.149, 8.603, 12.973], [9.862, 3.717, 11.884], [9.006, 5.405, 12.576], [6.74, 8.417, 13.584], [4.293, 4.78, 12.976], [6.24, 10.528, 14.534], [3.841, 10.75, 16.974], [2.906, 6.45, 11.616], [8.565, 5.94, 16.131], [0.262, 5.44, 18.937], [3.163, 6.795, 14.292], [9.146, 4.021, 19.013], [5.84, 4.247, 13.598], [9.142, 1.325, 18.876], [7.389, 5.046, 17.174], [4.22, 6.455, 16.923], [6.011, 3.755, 16.836], [5.714, 4.583, 15.318], [1.749, 9.274, 19.48], [-0.343, 6.143, 16.894], [4.526, 1.287, 10.699], [5.165, 7.391, 12.798], [3.734, 10.371, 19.282], [0.516, 3.794, 20.662], [0.832, 6.153, 15.016], [6.597, 2.149, 16.497], [1.534, 10.282, 10.877], [3.208, 9.224, 10.319], [4.183, 3.726, 17.302], [5.763, 0.944, 18.915], [2.144, 7.971, 16.224], [5.06, 8.696, 18.65], [2.485, 3.559, 16.802]]}, "run_times": ["melt and quench of 2 cells with the learned potential PET-MAD, 64 runs (177 atoms): 4,263 to 6,006 s each on 4 vCPUs (AMD EPYC).", "r²SCAN relaxation, 127 runs (177 atoms): 154 to 1,325 s each on 16 vCPUs (AMD EPYC, Intel Xeon).", "HSE06 single point, 4 runs (177 atoms): 616 to 988 s each on 16 vCPUs (AMD EPYC, Intel Xeon).", "r²SCAN relaxation (177 atoms): 655 s on 16 vCPUs (Intel Xeon)."]}